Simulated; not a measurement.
{"title": "Later ligand exchange, on Si(100)-(2×1), with one OH and one H on each dimer, and every OH on the same side of the row: first HfCl₄ binds at O–H and loses Cl as HCl; and in this step the grafted group loses Cl as HCl to another O–H", "sort": "later ligand exchange", "process": "Steps of this sort occur in a precursor's half-cycle of atomic layer deposition. These molecules and this surface are one of many combinations that were calculated for comparison, and need not be a working process.", "equation": "O–H* + O–HfCl₃* → (O)₂HfCl₂* + HCl", "notation": "A star marks what is bound to the surface. The atoms before a grafted atom count the surface's hydrogens that its ligands have taken, and it may be bonded to more.", "surface": "Si(100)-(2×1), with one OH and one H on each dimer, and every OH on the same side of the row, carrying the product of O–H* + HfCl₄ → O–HfCl₃* + HCl. Its Hf atom is bonded to one O and one OH of the face's own", "molecules": ["HfCl₄, hafnium tetrachloride", "HCl, hydrogen chloride"], "series": [{"series": "on several surfaces: first HfCl₄ binds at X–H and loses Cl as HCl; and in this step the grafted group loses Cl as HCl to another X–H", "what_changes": "the surface", "here": "Si(100)-(2×1), with one OH and one H on each dimer, and every OH on the same side of the row"}, {"series": "on Si(100)-(2×1), with one OH and one H on each dimer, and every OH on the same side of the row: first MCl₄ binds at O–H and loses Cl as HCl; and in this step the grafted group loses Cl as HCl to another O–H", "what_changes": "the central atom M", "here": "Hf"}, {"series": "on Si(100)-(2×1), with one OH and one H on each dimer, and every OH on the same side of the row: first HfL₄ binds at O–H and loses L as HL; and in this step the grafted group loses L as HL to another O–H", "what_changes": "the ligand L", "here": "Cl"}, {"series": "on Si(100)-(2×1), with one OH and one H on each dimer, and every OH on the same side of the row: HfCl₄ loses one Cl after another, the first as it arrives from the gas", "what_changes": "the number of ligands already lost", "here": 1}], "method": {"slab": "The slab was cut from the bulk crystal, with 7 atomic layers and an H-capped back. The lowest 2 layers and their H are held. The best arrangements from annealing with the learned potential PET-MAD-S were at most 0.01 eV lower in DFT. The cell has r²SCAN+rVV10's own lattice constants. For this record DFT relaxed all but the 32 held atoms of the slab's 87 (HfSi₅₆H₂₃O₄Cl₃), in a periodic cell of 10.87 by 10.87 Å at 90° (1.18 nm²) that is 27.5 Å high.", "dft": "Plane-wave PAW DFT in our DFT code, with a cutoff of 540 eV (around which the plane waves fade out), a 2×2 mesh of k-points shifted from Γ by 0.5 and 0.5 of a step, Gaussian smearing of 0.01 eV and a dipole correction. Each gas is one molecule in a box, at the same cutoff. Structures were converged on r²SCAN+rVV10's own forces, to 0.03 eV/Å unless a doubt says otherwise, by our optimiser, in which a learned potential only chooses the next point. Each energy is then a single point with a search for lower electronic states, magnetic ones included. The values in HSE06-D3(BJ), rev-vdW-DF2, RPBE and ωB97M-V are such single points on r²SCAN+rVV10's structures, and not those methods' own minima or saddles. RPBE has no dispersion term, so can put a state that dispersion binds, as it does a large adsorbed molecule, far too high.", "search": "Paths were searched with the potential PET-MAD (PET-MAD-S 1.6, learned from r²SCAN without spin), with D3(BJ) added. From 3 choices of reacting atoms it relaxed 205 poses with the bonds half made, tried to climb from 17 of them to saddles, and drove the bonds from 20 other starts, and found 37 paths, repeats included. A second learned potential made 129 further searches for saddles. 4 of the lowest paths were then tried in DFT. The record gives one that runs downhill from the gas if there is one, and otherwise the lowest, preferring those without side reactions. Each saddle has a negative curvature in DFT, and was followed down on both sides. A lower path, or another reaction altogether, may exist.", "zero_point_terms": "They are harmonic, from the vibrations of 8 atoms at and around the reacting bonds, with all the others held. Each is for r²SCAN+rVV10's own states, and needn't suit a method whose value is between others.", "warnings": "The optimiser's points go through the program's interface for dynamics, which can warn of a trajectory's energy whenever the search jumps to an unrelated structure. A real change of electronic state at a given structure shows against its single point, and is then listed as a doubt."}, "known_errors": ["This sort of step missed our check against measurements. Against 4 measured apparent activation energies, of silanes with silica's OH and of water with Al–CH₃, with zero-point terms added, r²SCAN+rVV10 was off by 0.27 eV on average (31% of their mean size), and too low in 2. On the same structures the error was 0.26 eV (30%) in HSE06-D3(BJ), 0.28 eV (33%) in rev-vdW-DF2, 0.48 eV (56%) in RPBE. Of 5 differences over 0.3 eV between those cases, r²SCAN+rVV10 had the right sign in 3, and was off by 0.45 eV (55%) on average. One reference was measured in supercritical CO₂, and one is our slope through two measured rates. No barrier of a metal precursor, or on a nitride, was checked. As a rough test of energies, one molecule's ligand exchanges in r²SCAN+rVV10 released this share of a whole cycle's measured heat, which includes the film's condensation: 72% for Al₂O₃.", "In 97 random steps of this kind, searched with one potential, a second search with twice the tries found a path more than 0.1 eV lower, or one with no barrier, in 16, where barriers averaged 0.9 eV. Three slower ones hadn't ended, and neither search can find a mechanism that wasn't among its routes.", "On our structures, mostly of non-metals, VASP's single points repeated 133 of r²SCAN+rVV10's barriers to 0.008 eV on average (1% of their mean size), and 159 reaction energies to 0.012 eV (1%). A finer k-mesh moved such values by under 0.01 eV on average (under 1%), and by 0.17 eV at most.", "Energies are electronic ones, extrapolated to no smearing, with no zero-point, thermal or entropy terms and no spin–orbit coupling. They hold for this slab and coverage, and the slab's size wasn't varied for this case."], "reacting_bonds": {"site_and_mechanism": "at an OH bonded to one Hf and one Si, with that group's own hydrogen", "bonds_to_form": ["H74–Cl87"], "bonds_to_break": ["O73–H74"], "bonds_free_to_break_or_stay": ["Hf84–Cl87"]}, "outcome": "One saddle was found on the path. The path's largest rise is from the surface before the step to the products apart.", "values": [{"quantity": "barrier", "definition": "The energy of the saddle less that of the surface before the step.", "eV": {"r²SCAN+rVV10": 0.64, "HSE06-D3(BJ)": 0.69, "rev-vdW-DF2": 0.58, "RPBE": 0.6, "ωB97M-V": 0.79}, "agreement": "The slab's 4 methods with dispersion span 0.21 eV, or 33% of r²SCAN+rVV10's value.", "zero_point_term_to_add_eV": {"r²SCAN+rVV10": -0.13}}, {"quantity": "reverse barrier", "definition": "The energy of the saddle less that of the path's end.", "eV": {"r²SCAN+rVV10": 0.27, "HSE06-D3(BJ)": 0.35, "rev-vdW-DF2": 0.31, "RPBE": 0.16, "ωB97M-V": 0.41}, "agreement": "The slab's 4 methods with dispersion span 0.14 eV, or 52% of r²SCAN+rVV10's value.", "zero_point_term_to_add_eV": {"r²SCAN+rVV10": -0.06}}, {"quantity": "largest rise", "definition": "Each method's own largest rise from one state to a later one, between the reactants and the products, among the states that it calculated. In r²SCAN+rVV10 it's from the surface before the step to the products apart.", "eV": {"r²SCAN+rVV10": 0.82, "HSE06-D3(BJ)": 0.81, "rev-vdW-DF2": 0.69, "RPBE": 0.6, "ωB97M-V": 0.84}, "agreement": "The slab's 4 methods with dispersion span 0.15 eV, or 18% of r²SCAN+rVV10's value.", "zero_point_term_to_add_eV": {"r²SCAN+rVV10": -0.13}}, {"quantity": "reaction energy", "definition": "The energy of the products apart less that of the surface before the step. It's negative where the step releases energy. The surface after was relaxed from this path's end, and may not be in its lowest form.", "eV": {"r²SCAN+rVV10": 0.82, "HSE06-D3(BJ)": 0.81, "rev-vdW-DF2": 0.69, "RPBE": 0.36, "ωB97M-V": 0.84}, "agreement": "The slab's 4 methods with dispersion agree on the sign, and span 0.15 eV, or 18% of r²SCAN+rVV10's value. RPBE, without dispersion, has the same sign as r²SCAN+rVV10.", "zero_point_term_to_add_eV": {"r²SCAN+rVV10": -0.13}}, {"quantity": "reaction energy before anything leaves", "definition": "The energy of the path's end less that of the surface before the step.", "eV": {"r²SCAN+rVV10": 0.37, "HSE06-D3(BJ)": 0.34, "rev-vdW-DF2": 0.27, "RPBE": 0.44, "ωB97M-V": 0.39}, "agreement": "The slab's 4 methods with dispersion agree on the sign, and span 0.12 eV, or 32% of r²SCAN+rVV10's value. RPBE, without dispersion, has the same sign as r²SCAN+rVV10.", "zero_point_term_to_add_eV": {"r²SCAN+rVV10": -0.07}}, {"quantity": "desorption energy of what leaves", "definition": "The energy of the products apart less that of the path's end. It includes the surface's relaxation afterwards, and no barrier to it was searched for.", "eV": {"r²SCAN+rVV10": 0.45, "HSE06-D3(BJ)": 0.47, "rev-vdW-DF2": 0.42, "RPBE": -0.08, "ωB97M-V": 0.45}, "agreement": "The slab's 4 methods with dispersion agree on the sign, and span 0.05 eV, or 11% of r²SCAN+rVV10's value. RPBE, without dispersion, has the opposite sign to r²SCAN+rVV10.", "zero_point_term_to_add_eV": {"r²SCAN+rVV10": -0.06}}], "rate_constants": {"about": "log₁₀ of rates in s⁻¹ over one saddle at one site, by harmonic transition-state theory. Each takes its method's energies, and r²SCAN+rVV10's quantum vibrations of the atoms that the zero-point terms cover, with those under 50 cm⁻¹ raised to that. The spread is that of the methods with dispersion. It isn't the whole error, since tunnelling, other paths, anharmonic motion and the other atoms' entropy are left out. None is given where a barrier is too low for the theory, or from a molecule that the method binds by under 3kT. They haven't been checked against measurements, and aren't rates of growth or etching.", "tables": [{"of": "From the surface before the step over the saddle. The products lie above this saddle, so the whole step can be far slower.", "rates": [{"celsius": 100, "log10_per_second": {"r²SCAN+rVV10": 5.4, "HSE06-D3(BJ)": 4.8, "rev-vdW-DF2": 6.2, "RPBE": 5.9, "ωB97M-V": 3.4}, "spread_in_decades": 2.8}, {"celsius": 200, "log10_per_second": {"r²SCAN+rVV10": 6.8, "HSE06-D3(BJ)": 6.4, "rev-vdW-DF2": 7.5, "RPBE": 7.3, "ωB97M-V": 5.2}, "spread_in_decades": 2.3}, {"celsius": 300, "log10_per_second": {"r²SCAN+rVV10": 7.8, "HSE06-D3(BJ)": 7.4, "rev-vdW-DF2": 8.3, "RPBE": 8.1, "ωB97M-V": 6.5}, "spread_in_decades": 1.8}, {"celsius": 400, "log10_per_second": {"r²SCAN+rVV10": 8.5, "HSE06-D3(BJ)": 8.2, "rev-vdW-DF2": 8.9, "RPBE": 8.8, "ωB97M-V": 7.3}, "spread_in_decades": 1.6}]}, {"of": "Backwards from the path's end over the saddle. The molecule can desorb instead, so this doesn't rank gases by how readily they react.", "rates": [{"celsius": 100, "log10_per_second": {"r²SCAN+rVV10": 9.2, "HSE06-D3(BJ)": 8.2, "rev-vdW-DF2": 8.7, "RPBE": null, "ωB97M-V": 7.4}, "spread_in_decades": 1.8}, {"celsius": 200, "log10_per_second": {"r²SCAN+rVV10": 9.8, "HSE06-D3(BJ)": 9.0, "rev-vdW-DF2": 9.4, "RPBE": null, "ωB97M-V": 8.4}, "spread_in_decades": 1.4}, {"celsius": 300, "log10_per_second": {"r²SCAN+rVV10": 10.2, "HSE06-D3(BJ)": 9.6, "rev-vdW-DF2": 9.9, "RPBE": null, "ωB97M-V": 9.0}, "spread_in_decades": 1.2}, {"celsius": 400, "log10_per_second": {"r²SCAN+rVV10": 10.5, "HSE06-D3(BJ)": 10.0, "rev-vdW-DF2": 10.2, "RPBE": null, "ωB97M-V": 9.5}, "spread_in_decades": 1.0}]}]}, "notes": ["A separate search over sites and conformers found no product of this equation alone that lies more than 0.05 eV below this path's."], "states": {"about": "All of these are r²SCAN+rVV10's, unless a key names another method. An atom's number is its place in the cell, and a bonded neighbour is any atom within about 1.3 times the sum of the covalent radii, which at a saddle can be a mere contact. Energies count from the surface before the step, with any arriving gas far away. An imaginary wavenumber is from DFT's curvature along a direction that the optimiser's model gave, so its size is a lower limit. Stiff vibrations are the harmonic ones above 1300 cm⁻¹, of the atoms around the reacting bonds alone. Bader's charges are left out where their basins were doubtful, and on a slab with covalent bonds between like atoms, where their signs can mislead. Löwdin's are on another scale, and are too positive by the electrons that their orbitals miss, as their mean shows. A slab's gap and edges are those of the whole thin slab at its k-points, surface states and underside included, so they aren't the material's own. Those points omit Γ, so they can overstate even the slab's gap, and serve only to compare states. Where a molecule has no bound empty level, its LUMO is a state of its box. The dipole is the whole cell's, and is positive where its positive end is on top.", "in_order": [{"state": "the surface before the step", "is": "a minimum", "energy_eV": 0.0, "lengths_Å": {"H74–Cl87": 5.02, "O73–H74": 0.97, "Hf84–Cl87": 2.34}, "stiff_vibrations_per_cm": [3740], "bonded_neighbours_Å": {"O73": "H74 0.97, Si49 1.72, Hf84 2.39", "H74": "O73 0.97", "Hf84": "O83 1.92, O73 2.39, Cl87 2.34, Cl86 2.34, Cl85 2.38", "Cl87": "Hf84 2.34"}, "loewdin_charges_e": {"O73": -0.71, "H74": 0.43, "Hf84": 1.3, "Cl87": -0.29, "mean of all atoms": 0.04}, "gap_eV": {"r²SCAN+rVV10": 1.54, "HSE06-D3(BJ)": 1.99}, "band_edges_from_the_vacuum_eV": {"r²SCAN+rVV10": {"highest_filled": -5.97, "lowest_empty": -4.43}, "HSE06-D3(BJ)": {"highest_filled": -6.27, "lowest_empty": -4.28}}, "dipole_e_Å": -0.47}, {"state": "the path's start", "is": "a minimum", "energy_eV": 0.0, "lengths_Å": {"H74–Cl87": 2.52, "O73–H74": 0.97, "Hf84–Cl87": 2.38}}, {"state": "the saddle", "is": "a saddle", "energy_eV": 0.64, "lengths_Å": {"H74–Cl87": 1.44, "O73–H74": 1.37, "Hf84–Cl87": 2.77}, "angles_deg": {"O73–H74–Cl87": 146, "Hf84–Cl87–H74": 60}, "imaginary_wavenumber_per_cm": 370, "stiff_vibrations_per_cm": [1480], "bonded_neighbours_Å": {"O73": "Si49 1.69, Hf84 2.04", "H74": "Cl87 1.44", "Hf84": "O83 1.92, O73 2.04, Cl86 2.32, Cl85 2.33, Cl87 2.77", "Cl87": "H74 1.44, Hf84 2.77"}, "loewdin_charges_e": {"O73": -0.73, "H74": 0.29, "Hf84": 1.37, "Cl87": -0.25, "mean of all atoms": 0.04}, "gap_eV": {"r²SCAN+rVV10": 1.55, "HSE06-D3(BJ)": 1.99}, "dipole_e_Å": -0.29}, {"state": "the path's end", "is": "a minimum", "energy_eV": 0.37, "lengths_Å": {"H74–Cl87": 1.32, "O73–H74": 3.65, "Hf84–Cl87": 4.29}, "stiff_vibrations_per_cm": [2387], "bonded_neighbours_Å": {"O73": "Si49 1.66, Hf84 1.91", "H74": "Cl87 1.32", "Hf84": "O73 1.91, O83 1.92, Cl86 2.33, Cl85 2.33", "Cl87": "H74 1.32"}, "loewdin_charges_e": {"O73": -0.7, "H74": 0.26, "Hf84": 1.41, "Cl87": -0.25, "mean of all atoms": 0.04}, "gap_eV": {"r²SCAN+rVV10": 1.56, "HSE06-D3(BJ)": 2.0}, "dipole_e_Å": -0.21}, {"state": "the surface after the step", "is": "a minimum", "bonded_neighbours_Å": {"O73": "Si49 1.67, Hf84 1.92", "Hf84": "O73 1.92, O83 1.92, Cl86 2.33, Cl85 2.33"}, "loewdin_charges_e": {"O73": -0.7, "Hf84": 1.41, "mean of all atoms": 0.04}, "gap_eV": {"r²SCAN+rVV10": 1.55, "HSE06-D3(BJ)": 1.99}, "band_edges_from_the_vacuum_eV": {"r²SCAN+rVV10": {"highest_filled": -5.47, "lowest_empty": -3.93}, "HSE06-D3(BJ)": {"highest_filled": -5.75, "lowest_empty": -3.76}}, "dipole_e_Å": -0.15}, {"state": "the leaving gas", "is": "a molecule of HCl", "lengths_Å": {"H74–Cl87": 1.28}, "stiff_vibrations_per_cm": [2971], "bonded_neighbours_Å": {"H74": "Cl87 1.28", "Cl87": "H74 1.28"}, "loewdin_charges_e": {"H74": 0.28, "Cl87": -0.19, "mean of all atoms": 0.05}, "homo_lumo_gap_eV": {"r²SCAN+rVV10": 7.77, "HSE06-D3(BJ)": 8.29}}]}, "structures": {"about": "Positions in Å of the reacting groups and the atoms that hold them, with the vacuum along +z. The slab is periodic in its plane, so two bonded atoms may be printed a cell apart. The minima and saddles are r²SCAN+rVV10's.", "the path's start": "Si49 3.18 4.85 14.90; O73 2.50 5.09 16.46; H74 2.45 6.00 16.78; O83 0.39 2.93 16.41; Hf84 1.12 3.83 17.95; Cl85 -0.27 2.86 19.55; Cl86 3.16 2.86 18.56; Cl87 0.51 6.08 18.39", "the saddle": "Si49 3.17 4.86 14.89; O73 2.52 5.06 16.43; H74 2.90 5.86 17.48; O83 0.46 2.96 16.44; Hf84 1.21 4.17 17.72; Cl85 -0.72 5.26 18.44; Cl86 2.12 2.64 19.22; Cl87 2.70 6.20 18.86", "the path's end": "Si49 3.19 4.84 14.94; O73 2.57 4.93 16.48; H74 4.02 8.24 16.95; O83 0.35 2.88 16.46; Hf84 1.21 4.18 17.59; Cl85 -0.34 5.80 18.22; Cl86 2.20 3.07 19.39; Cl87 2.71 8.16 17.12"}, "run_times": ["search for the lowest product with the learned potential PET-MAD and D3(BJ), 2 runs (87 to 89 atoms): 255 to 388 s each on 16 vCPUs (AMD EPYC).", "first guesses at the step's saddles with the learned potential PET-MAD and D3(BJ), 2 runs (87 to 89 atoms): 157 to 483 s each on 16 vCPUs (AMD EPYC, Intel Xeon).", "relaxations with a learned potential, and not DFT, 2 runs (85 to 87 atoms): 6 to 42 s each on one shared H100.", "checks of the proposed structures with the learned potential PET-MAD and D3(BJ), 3 runs (87 to 89 atoms): 39 to 83 s each on 8 vCPUs (AMD EPYC, Intel Xeon).", "r²SCAN+rVV10 relaxation in our DFT code, with the learned potential PET-MAD choosing the steps, 10 runs (84 to 87 atoms): 30 to 76 s each on 16 vCPUs (AMD EPYC, Intel Xeon).", "r²SCAN+rVV10 single point in our DFT code, with a search for lower electronic states, 15 runs (84 to 87 atoms): 52 to 193 s each on 16 vCPUs (AMD EPYC, Intel Xeon).", "r²SCAN+rVV10 relaxation of a molecule in our DFT code, with the learned potential PET-MAD choosing the steps, 2 runs (2 to 5 atoms): 13 to 17 s each on 8 vCPUs (AMD EPYC).", "r²SCAN+rVV10 single point of a molecule in our DFT code, with a search for lower electronic states, 2 runs (2 to 5 atoms): 20 to 31 s each on 8 vCPUs (AMD EPYC).", "search for the step's paths with the learned potential PET-MAD and D3(BJ) (87 atoms): 1,689 s on 16 vCPUs (AMD EPYC).", "searches for saddles and their ends with a learned potential, and not DFT, 3 runs (87 atoms): 10 to 73 s each on one shared H100.", "turning groups about their bonds, with no energies: 3 s on 4 vCPUs (AMD EPYC).", "r²SCAN+rVV10 search for saddles and their ends in our DFT code, with the learned potential PET-MAD choosing the steps (87 atoms): 962 s on 16 vCPUs (AMD EPYC).", "rev-vdW-DF2 single point of a molecule in our DFT code, with a search for lower electronic states (2 atoms): 17 s on 8 vCPUs (AMD EPYC).", "RPBE single point of a molecule in our DFT code, with a search for lower electronic states (2 atoms): 9 s on 8 vCPUs (AMD EPYC).", "HSE06-D3(BJ) single point of a molecule in our DFT code, with a search for lower electronic states (2 atoms): 15 s on 8 vCPUs (AMD EPYC).", "ωB97M-V single point of a molecule in our DFT code, with a search for lower electronic states (2 atoms): 41 s on 8 vCPUs (AMD EPYC).", "rev-vdW-DF2 single point in our DFT code, with a search for lower electronic states (87 atoms): 81 s on 16 vCPUs (AMD EPYC).", "RPBE single point in our DFT code, with a search for lower electronic states (87 atoms): 63 s on 16 vCPUs (AMD EPYC).", "HSE06-D3(BJ) single point in our DFT code, with a search for lower electronic states (87 atoms): 14 s on one H200.", "ωB97M-V single point in our DFT code, with a search for lower electronic states (87 atoms): 37 s on one H200.", "rev-vdW-DF2 single points on 3 structures in our DFT code, with a search for lower electronic states (87 atoms): 186 s on 16 vCPUs (AMD EPYC).", "RPBE single points on 3 structures in our DFT code, with a search for lower electronic states (87 atoms): 150 s on 16 vCPUs (AMD EPYC).", "HSE06-D3(BJ) single points on 3 structures in our DFT code, with a search for lower electronic states (87 atoms): 39 s on one H200.", "ωB97M-V single points on 3 structures in our DFT code, with a search for lower electronic states (87 atoms): 163 s on one H200.", "r²SCAN+rVV10 force constants by finite differences in our DFT code, 4 runs (85 to 87 atoms): 499 to 773 s each on 16 vCPUs (AMD EPYC).", "r²SCAN+rVV10 force constants by finite differences in our DFT code (2 atoms): 33 s on 8 vCPUs (AMD EPYC)."]}